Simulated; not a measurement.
{"formula": "Zn2SnSiN4", "space_group": "Pmn2_1", "property": "self-trapping of a carrier as a small polaron", "of": {"carrier": "electron"}, "method": {"name": "r²SCAN supercell at one k-point, searched from several distortions in PBEsol, with the carrier's self-interaction avoided by taking its energy from an orbital of the distorted, neutral cell and its forces from a run with a twentieth of it, and corrected for the cell's size", "program": "VASP 6.6.1, with our DFT code for the permittivities, and pydefect 0.10.1 for the correction", "known_error": "In 34 cases in oxides and halides, of which only three were free holes, it agreed with measurement on whether a carrier traps itself."}, "notes": ["A starting distortion around a single atom was calculated for Sn, and for no other element.", "Only a few of the crystal's bonds and sites were distorted, so a trap elsewhere isn't ruled out.", "The values leave out spin–orbit coupling.", "The remaining notes are on the crystal's structure and ground state.", "The gap in r²SCAN is typically 20 to 30% too narrow, by our tests."], "values": {"trapping_energy_eV": 0.0}, "structure": {"cell": {"a": 6.348, "b": 5.623, "c": 5.256}, "sites": [["Zn", "4b", 0.2486, 0.1654, 0], ["Sn", "2a", 0, 0.347, 0.5001], ["Si", "2a", 0, 0.6733, 0.0013], ["N", "2a", 0, 0.3771, 0.8934], ["N", "2a", 0, 0.6765, 0.3331], ["N", "4b", 0.2246, 0.8224, 0.8881]], "relaxed_in": "r²SCAN", "starting_structure": "a calculated one from the Alexandria database"}, "ground_state": {"method": "r²SCAN", "program": "our DFT code", "energy_above_hull_meV_per_atom": 21, "magnetic_order": "none"}, "notes_on_the_results": {"notes": ["The supercell has 64 atoms, and its images lie 10.0 Å apart. In that cell, at one mean-value k-point, away from Γ, VASP relaxed one starting distortion with PBEsol, in which it never bound the electron, and then that one with r²SCAN. In r²SCAN, at that k-point, the undistorted cell's lowest empty orbital is 62% on N, 25% on Sn and 8% on Zn, counting only what lies within spheres about the atoms, which would miss much of it if it is s-like.", "No self-trapped electron was found. Held on and around one Sn (one with 4 N neighbours), it costs 1.02 eV more than a free electron at the conduction-band bottom, and is on the verge of spreading out. So the trapping energy is given as 0. A large polaron, wider than the cell, isn't ruled out."]}, "run_times": {"this_property": ["Our DFT code, r²SCAN single point (16 atoms, 48 k-points): 18 s on 4 vCPUs (Intel Xeon Platinum 8124M).", "Our DFT code, r²SCAN DFPT Γ-point phonons, permittivity and Born charges with their ground state (16 atoms, 96 k-points, further k-points of its own for the field's response): 69 s on 16 vCPUs (AMD EPYC).", "pydefect, finite-size charge corrections: 3 s on 4 vCPUs (AMD EPYC)."]}}